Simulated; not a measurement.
{"formula": "MgZr4Cu", "space_group": "P4/mmm", "property": "plasma frequency and Fermi velocity", "method": {"name": "r²SCAN", "program": "The DFT code and BoltzTraP2 26.3.1", "known_error": "In our tests on 28 metals, its plasma frequencies missed the measured ones by 13% in the median and were mostly too high, most of all in the magnets Fe and FeSn, at 1.7 and 2.6 times the measured."}, "notes": ["BoltzTraP2 interpolated the bands from 1012 irreducible k-points. The sums over the Fermi surface are at 300 K, without spin–orbit coupling. The plasma frequency is Drude's, unscreened. All electrons are taken to have one mean free path λ, which isn't calculated. Correlations that make electrons heavier are left out."], "structure": {"cell": {"a": 3.167, "c": 12.723}, "sites": [["Mg", "1a", 0, 0, 0], ["Zr", "2g", 0, 0, 0.3633], ["Zr", "2h", 0.5, 0.5, 0.1899], ["Cu", "1d", 0.5, 0.5, 0.5]], "relaxed_in": "r²SCAN", "starting_structure": "a calculated one from the Alexandria database"}, "values": {"plasma_frequency_eV": 2.86, "rms_fermi_velocity_1e5_m_per_s": 3.25, "resistivity_times_mean_free_path_1e-16_ohm_m2": 21.1, "lowest_plasma_frequency_eV": 1.87, "highest_plasma_frequency_eV": 3.25, "resistivity_times_mean_free_path_along_best_axis_1e-16_ohm_m2": 16.4, "resistivity_times_mean_free_path_along_worst_axis_1e-16_ohm_m2": 49.5}, "ground_state": {"method": "r²SCAN", "program": "dft", "energy_above_hull_meV_per_atom": 12, "magnetic_order": "none"}, "notes_on_the_results": {"notes": ["The plasma frequency is 3.25 eV in the ab plane and 1.87 along c, with a root mean square of 2.86. On their own k-mesh, these sums have 0.63 states per eV and atom at the Fermi level.", "The resistivity times λ is 16.4 × 10⁻¹⁶ Ω m² in the ab plane and 49.5 along c, with a harmonic mean of 21.1."]}, "run_times": {"this_property": ["r²SCAN single point with band energies, 2 runs (6 atoms, 324 k-points): 16 s (bands at 77 k-points) and 19 s (bands at 180 k-points) on 4 vCPUs (AMD EPYC).", "r²SCAN single point with band energies, 5 runs (6 atoms, 324 k-points): from 9 s (bands at 320 k-points) to 17 s (bands at 1,012 k-points) on 16 vCPUs, summing to 55 s.", "BoltzTraP2, band interpolation and Boltzmann transport, 4 runs (6 atoms): from 4 s (5 bands, 77 irreducible k-points) to 11 s (6 bands, 1,012 irreducible k-points) on 4 vCPUs (Intel Xeon), summing to 24 s.", "Together these used 19 vCPU-minutes."]}}